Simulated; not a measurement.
{"formula": "CaLaFeO4", "space_group": "I4mm", "property": "magnetocrystalline anisotropy and orbital moments", "method": {"name": "r²SCAN with spin–orbit coupling, in the projected form, by second variation", "program": "dft", "known_error": "On insulators with first-row d³ or high-spin d⁵ ions in our tests, it missed the measured anisotropy by up to 0.35 meV per magnetic atom. On eight of those in the DFT code, second variation missed by up to 0.13 meV, which was half of that crystal's measured value, and gave the wrong sign for one with a tiny anisotropy. r²SCAN has no unique form for spins that can tilt. On 60 random magnets with small cells, in the DFT code but with older PAW data and coarser k-meshes, the spin–orbit part in its multicollinear form, which we trust less, differed from the projected form's by a median of 21%, and had the other sign for 6. In the projected form, second variation came within 10% of self-consistent runs for 56 of the 58 of those that had both."}, "notes": ["In the calculated order, spins are opposed in all of the Fe–Fe pairs at 3.84 Å and in none at 5.43 Å. The real crystal's pattern can be another.", "The anisotropy is for 0 K, and includes the dipolar energy. We haven't tested the orbital moments against measurements.", "An element's sites are numbered as they come in the structure.", "The remaining notes are on the crystal's structure and ground state.", "In our tests on oxides, the gap in r²SCAN with a U missed measured ones by 0.5 eV on average, and was about as often too wide as too narrow.", "r²SCAN+U can choose the wrong magnetic order, or give one to a crystal that really has none."], "caution": "Some of these results are doubtful; see the notes after them.", "structure": {"cell": {"a": 3.84, "c": 12.389}, "sites": [["Ca", "2a", 0, 0, 0], ["La", "2a", 0, 0, 0.2845], ["Fe", "2a", 0, 0, 0.6307], ["O", "2a", 0, 0, 0.4708], ["O", "2a", 0, 0, 0.8172], ["O", "4b", 0, 0.5, 0.144]], "relaxed_in": "r²SCAN+U (U = 2.5 eV on Fe)", "starting_structure": "a calculated one from the Alexandria database"}, "values": {"anisotropy_constant_MJ_per_m3": 0.064, "anisotropy_energy_meV_per_magnetic_atom": 0.037, "easy_axis": "c", "hard_axis": "[1 −1 0]", "direction_is_clear_of_the_known_error": false, "orbital_moments_μB": {"spins along c": {"Fe": 0.016}, "spins along [110]": {"Fe": 0.016}}}, "ground_state": {"method": "r²SCAN+U", "program": "dft", "energy_above_hull_meV_per_atom": 61, "magnetic_order": "antiferromagnetic"}, "notes_on_the_results": {"notes": ["Spin–orbit coupling is added to the collinear state by second variation. In r²SCAN the spin moments within atomic spheres are Fe ±3.71, O1 ±0.13, O2 ±0.06 μB. This calculation leaves out the U, so its moments and gap differ from the ground state's. Without spin–orbit coupling, and on a rough k-mesh, the gap is about 1.7 eV.", "The easiest direction comes out as c. Spins along [110] cost 0.0366 meV per magnetic atom more, and along [1 −1 0], the hardest, 0.0404. The barrier between the first two is K = 0.064 MJ/m³, to within about 0.001 from the k-points and their smearing. K is less than semilocal functionals usually miss by in an insulator, so which direction is easier isn't settled. The order has less symmetry than the crystal, and this is for the domain whose spins are reversed by the shortest step along [1 −1 1] and kept by that along [111].", "In meV per magnetic atom, the energy along [110] less that along c is made of −0.0034 from spin–orbit coupling in second variation and +0.0400 from the dipolar fields between the atoms (without a sample's shape). Half the change in each element's spin–orbit energy is Ca +0.0007, La +0.0288, Fe −0.0412, O +0.0058. That splits what two elements cause together equally between them, and would add up to the first part if second order were exact.", "Orbital moments are means over a site's atoms, projected on orthogonalised (Löwdin) atomic orbitals, in second variation, and positive where parallel to the atom's spin.", "The elements' parts nearly cancel, so second variation may be far off a self-consistent result.", "The dipolar part is summed over the spin density of the run without spin–orbit coupling. It leaves out each atom's field on itself, taking an atom to be all the points that lie nearest to it. With touching spheres as the atoms, it would be +0.0520 meV per magnetic atom, in place of +0.0400.", "In its projected form, r²SCAN sees the spin density only along the direction that is being tested, so a tilt of the spins away from that direction has no exchange field.", "By the DFT code's own check, second variation's spin–orbit part may be off even in sign, through terms of higher order in the coupling or too coarse a k-mesh.", "The finest k-mesh has 600 points, with a smearing of 0.05 eV. The directions are compared by their free energies at that smearing. The PAW data and the cutoff, of 594 eV, are the defaults of the DFT code."]}, "run_times": {"this_property": ["r²SCAN single point (14 atoms, 75 k-points, spin-polarised): 27 s on 4 vCPUs (Intel Xeon).", "NumPy and SciPy, dipolar sum over the spin density: 10 s on 4 vCPUs (Intel Xeon).", "r²SCAN single point with force-theorem magnetic anisotropy, continued from the converged state (14 atoms, 75 k-points, 600-point k-mesh for the non-self-consistent bands, spin-polarised): 5.9 min on 4 vCPUs (Intel Xeon).", "Together these used 26 vCPU-minutes."]}}